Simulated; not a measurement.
{"formula": "La3PdPt2Sn3", "space_group": "P-62m", "property": "orbital make-up of the electronic states", "method": {"name": "r²SCAN, with Löwdin's projections of the states", "program": "our DFT code", "known_error": "In our tests on 61 crystals, our DFT code and VASP agreed within 0.05 eV on a centre and 1 point on a share nine times in ten, but another choice of orbitals often changes a share by 10 to 60% of itself, and typically moves a centre by 0.1 eV, or by 0.3 for an early metal's d and 0.7 for a metal's p."}, "notes": ["Our DFT code projects the states on free atoms' orbitals, made orthogonal by Löwdin's method, and our own script averages over energy, so counts and shares are approximate.", "A shell's centre is the mean energy of the middle 80% of its filled states, over all its element's atoms, and its marks are the means around their 10% and 90% points. Its count includes its share of the bonds, so a formally empty shell has one too.", "Energies are from the Fermi level, and states are counted down to −12 eV, or −17 for La 5d, Sn 5s and Sn 5p. A shell may have gaps between its marks, so its centre is a mean and needn't be a level. Weight in a distant band can pull a mark far out, and the centre too.", "Densities of states are of both spins, and are converged to about 5%, except beside narrow peaks and in dips. Those at the Fermi level are averaged over about 0.1 eV, so beside a steep edge they take in its tail.", "The rest of the states lies in shells that aren't named, such as most elements' outer s, or in no orbital, as between the atoms. Most metals' empty p shells aren't projected on, so their neighbours' counts and shares take in part of that weight.", "The d shell of La is wide enough to take in part of the neighbours' states, so its weight in the filled states and at the Fermi level can be too high.", "The f shell of La is empty in the free atom, so its count is mixed in from other states, and its weight in the filled states and at the Fermi level depends much on the projection.", "These states are calculated without spin–orbit coupling, which would split Pt 5d and Sn 5p."], "values": {"filled_shells": {"La 5d": {"electrons_per_atom": 2.1, "centre_eV": -2.84, "lower_mark_eV": -6.3, "upper_mark_eV": -0.6}, "La 4f": {"electrons_per_atom": 0.2, "centre_eV": -2.23, "lower_mark_eV": -4.3, "upper_mark_eV": -0.5}, "Pd 4d": {"electrons_per_atom": 9.2, "centre_eV": -3.71, "lower_mark_eV": -4.8, "upper_mark_eV": -2.5}, "Pt 5d": {"electrons_per_atom": 9.0, "centre_eV": -3.56, "lower_mark_eV": -4.3, "upper_mark_eV": -2.5}, "Sn 5s": {"electrons_per_atom": 1.4, "centre_eV": -7.69, "lower_mark_eV": -9.4, "upper_mark_eV": -2.9}, "Sn 5p": {"electrons_per_atom": 2.7, "centre_eV": -2.86, "lower_mark_eV": -5.4, "upper_mark_eV": -0.8}}, "states_at_the_fermi_level_per_eV_per_atom": 0.34, "mean_states_per_eV_per_atom_in_ranges_from_the_fermi_level": {"−1.5 to 0 eV": 0.48, "−0.3 to 0 eV": 0.24, "0 to 0.3 eV": 0.43, "0 to 1.5 eV": 0.62}, "shares_at_the_fermi_level_percent": {"La 5d": 35, "Sn 5p": 23, "Pd 4d": 8, "Pt 5d": 7, "Sn 5s": 7, "La 4f": 5, "the rest": 15}, "states_at_the_fermi_level_per_eV_per_atom_of_its_element": {"La 5d": 0.35, "La 4f": 0.054, "Pd 4d": 0.24, "Pt 5d": 0.11, "Sn 5s": 0.071, "Sn 5p": 0.23}}, "structure": {"cell": {"a": 7.698, "c": 4.204}, "sites": [["La", "3f", 0.4162, 0, 0], ["Pd", "1a", 0, 0, 0], ["Pt", "2d", "1/3", "2/3", 0.5], ["Sn", "3g", 0.7534, 0, 0.5]], "relaxed_in": "r²SCAN", "starting_structure": "a calculated one from the Open Quantum Materials Database"}, "ground_state": {"method": "r²SCAN", "program": "our DFT code", "energy_above_hull_meV_per_atom": 0, "magnetic_order": "none"}, "notes_on_the_results": {"notes": ["Within 1.5 eV of the Fermi level the density of states, per eV and atom and averaged over about 0.1 eV, is highest (0.84) at −0.95 eV. It stays above half of that from −1.98 to −0.58 eV, which reaches beyond those 1.5 eV. Within 1.5 eV of the Fermi level it is lowest (0.22) at −0.25 eV."]}, "run_times": {"this_property": ["Our DFT code, r²SCAN single point with density of states (9 atoms, 324 k-points, 1,600-point k-mesh for the density of states): 34 s on 16 vCPUs (AMD EPYC)."]}}